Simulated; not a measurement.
{"formula": "MnO(SO4)", "space_group": "C2/c", "property": "surface energy and band edges", "of": {"face": "(1 1 0)", "termination": "O, with OS at 1.37 Å beneath it as cut"}, "method": {"name": "r²SCAN+U (U = 1.7 eV on Mn) on a slab, with HSE06 for the band edges that are marked so", "program": "dft"}, "notes": ["The cut isn't flat, but goes round some atoms.", "The cut breaks 6.1 Mn–O (1.95 Å) bonds per nm², for the two new faces together.", "With a U, the d or f electrons at a face may have several states, and no other was sought.", "The slab is bare and stoichiometric. A learned potential (PET-OMat) chose its cut and starting positions, from which r²SCAN+U relaxed it, with its middle held.", "The remaining notes are on the crystal's structure and ground state.", "In our tests on oxides, the gap in r²SCAN with a U missed measured ones by 0.5 eV on average, and was about as often too wide as too narrow.", "r²SCAN+U can choose the wrong magnetic order, or give one to a crystal that really has none."], "caution": "Some of these results are doubtful; see the notes after them.", "values": {"surface_energy_J_per_m2": null, "ionisation_energy_eV": null, "electron_affinity_eV": null}, "structure": {"cell": {"a": 6.458, "b": 7.875, "c": 6.728, "beta": 115.14}, "sites": [["Mn", "4a", 0, 0, 0], ["S", "4e", 0, 0.3281, 0.25], ["O", "4e", 0, 0.9254, 0.25], ["O", "8f", 0.0991, 0.2229, 0.1295], ["O", "8f", 0.1797, 0.4382, 0.4079]], "relaxed_in": "r²SCAN+U (U = 1.7 eV on Mn)", "starting_structure": "a calculated one from the Alexandria database", "slab": {"atoms": 140, "thickness_A": 23.5, "surface_cell": {"a": 6.73, "b": 10.18, "gamma": 74.4}}}, "ground_state": {"method": "r²SCAN+U", "program": "dft", "energy_above_hull_meV_per_atom": 105, "magnetic_order": "antiferromagnetic"}, "notes_on_the_results": {"notes": ["The slab, or the cell that it's set against, may not have kept the crystal's state of spins and orbitals, since the slab has under a quarter of that cell's gap. So its figures are unreliable, and none is given as a value.", "The remaining notes are on the crystal's structure and ground state.", "Another structure of this formula, one from the Materials Project in space group P-1, lies 10 meV per atom below the crystal."], "on_the_method": {"known_error": "None applies, since it gives no value."}}, "run_times": {"this_property": ["The learned potential PET-OMat, first guess at the structure, which DFT may not use (28 atoms): 9 s on 4 vCPUs (AMD EPYC).", "The learned potential PET-OMat, screening and relaxations of candidate slabs, 4 runs: from 3.1 min (at most 96 atoms, 1 face) to 15 min (at most 200 atoms, 5 faces) on 16 vCPUs (AMD EPYC), summing to 30 min.", "r²SCAN+U relaxation in a fixed cell, 8 runs (spin-polarised, cell with vacuum): from 3.8 min (56 atoms, 12 k-points, 12 steps) to 15 min (140 atoms, 24 k-points, 9 steps) on 16 vCPUs (Intel Xeon), summing to 64 min.", "r²SCAN+U single point, 13 runs (spin-polarised): from 25 s (28 atoms, 96 k-points) to 19 min (140 atoms, 54 k-points, cell with vacuum) on 16 vCPUs (Intel Xeon), summing to 71 min.", "r²SCAN+U single point with band energies, 3 runs (spin-polarised): from 16 s (28 atoms, 72 k-points, bands at 1 k-point) to 21 min (140 atoms, 54 k-points, bands at 17 k-points, cell with vacuum) on 16 vCPUs (Intel Xeon), summing to 35 min.", "r²SCAN+U single point with band energies (28 atoms, 24 k-points, bands at 1 k-point, spin-polarised): 15 s on 4 vCPUs (Intel Xeon).", "HSE06 single point with band energies (28 atoms, 24 k-points, bands at 2 k-points, spin-polarised): 56 s on 16 vCPUs (Intel Xeon).", "HSE06 single point, 3 runs (spin-polarised, cell with vacuum): from 4.8 min (56 atoms, 9 k-points) to 16 min (84 atoms, 6 k-points) on 16 vCPUs (Intel Xeon), summing to 32 min.", "Together these used 62 vCPU-hours.", "These runs were for 3 cuts of its faces together."]}}